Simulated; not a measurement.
{"formula": "MnNi4Cu", "space_group": "P2_1/m", "property": "plasma frequency and Fermi velocity", "method": {"name": "r²SCAN", "program": "The DFT code and BoltzTraP2 26.3.1", "known_error": "In our tests on 28 metals, its plasma frequencies missed the measured ones by 13% in the median and were mostly too high, most of all in the magnets Fe and FeSn, at 1.7 and 2.6 times the measured."}, "notes": ["BoltzTraP2 interpolated the bands from 8532 irreducible k-points. The sums over the Fermi surface are at 300 K, without spin–orbit coupling. The plasma frequency is Drude's, unscreened. All electrons are taken to have one mean free path λ, which isn't calculated. Correlations that make electrons heavier are left out.", "These are the figures of the magnetic order that is given, and can change much with that order.", "The remaining notes are on the crystal's structure and ground state.", "r²SCAN can give a metal moments that are too large, or that the real one lacks, and can choose the wrong order."], "values": {"plasma_frequency_eV": 5.34, "rms_fermi_velocity_1e5_m_per_s": 4.21, "resistivity_times_mean_free_path_1e-16_ohm_m2": 9.77, "lowest_plasma_frequency_eV": 5.08, "highest_plasma_frequency_eV": 5.53, "resistivity_times_mean_free_path_along_best_axis_1e-16_ohm_m2": 8.63, "resistivity_times_mean_free_path_along_worst_axis_1e-16_ohm_m2": 11.4, "spin_polarisation_of_current_percent": 69}, "structure": {"cell": {"a": 4.314, "b": 5.047, "c": 6.14, "beta": 91.19}, "sites": [["Mn", "2e", 0.1702, 0.25, 0.3342], ["Ni", "2a", 0, 0, 0], ["Ni", "2e", 0.4986, 0.25, 0.9959], ["Ni", "4f", 0.3323, 0.0037, 0.6738], ["Cu", "2e", 0.827, 0.25, 0.6651]], "relaxed_in": "r²SCAN", "starting_structure": "a calculated one from the Alexandria database"}, "ground_state": {"method": "r²SCAN", "program": "dft", "energy_above_hull_meV_per_atom": 63, "magnetic_order": "ferromagnetic"}, "notes_on_the_results": {"notes": ["The plasma frequency is 5.53 eV along b, 5.40 at 19° from [10−1] and 5.08 along [101], with a root mean square of 5.34.", "The resistivity times λ is 8.63 × 10⁻¹⁶ Ω m² along b, 9.65 at 18° from [10−1] and 11.4 at 2° from [101], with a harmonic mean of 9.77.", "The mean plasma frequency is 4.90 eV for the majority spin and 2.12 eV for the minority spin, which add in squares. In these sums the two spins have 0.17 and 0.52 states per eV and atom, with root-mean-square velocities of 7.79 and 1.92 × 10⁵ m/s. With one relaxation time, the current's spin polarisation is 69%, in favour of the majority spin."]}, "run_times": {"this_property": ["r²SCAN single point with band energies, 48 runs (12 atoms, 630 k-points, spin-polarised): from 38 s (bands at 219 k-points) to 2.5 min (bands at 320 k-points) on 16 vCPUs, summing to 46 min.", "BoltzTraP2, band interpolation and Boltzmann transport, 4 runs (12 atoms, 20 bands): from 32 s (164 irreducible k-points) to 96 s (3,002 irreducible k-points) on 4 vCPUs (AMD EPYC), summing to 3.7 min.", "BoltzTraP2, band interpolation and Boltzmann transport (12 atoms, 20 bands, 8,532 irreducible k-points): 4.6 min on 32 vCPUs (AMD EPYC).", "Together these used 15 vCPU-hours."]}}